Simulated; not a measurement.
{"formula": "La6CoPtAu2", "space_group": "P2_1/c", "property": "electric field gradients and quadrupole couplings", "method": {"name": "r²SCAN", "program": "dft", "known_error": "These runs use's own PAW data, which differ from the ground state's."}, "notes": ["The gradients are for atoms at rest. Vzz is the tensor's principal value of largest size. A coupling is the size of eQVzz/h, for the isotope's tabulated quadrupole moment Q (Stone, IAEA, INDC(NDS)-0833, 2021). A site's number counts its element's sites in the structure's order.", "Spin–orbit coupling is left out, which can move the gradients at and beside Pt and Au. In our tests it moved some heavy elements' by next to nothing, and Bi's in Bi₂Se₃ by over half.", "We haven't compared a gradient at Pt with measurement, so the known error doesn't cover it.", "The remaining notes are on the crystal's structure and ground state.", "r²SCAN puts the magnetic metals Cr, Fe and Co too low in energy beside many of their compounds, so one that has been made can seem unstable, most of all where that element is among its competing phases."], "caution": "Some of these results are doubtful; see the notes after them.", "structure": {"cell": {"a": 7.119, "b": 7.718, "c": 13.276, "beta": 123.68}, "sites": [["La", "4e", 0.1093, 0.0392, 0.2497], ["La", "4e", 0.2391, 0.6988, 0.0704], ["La", "4e", 0.3705, 0.1731, 0.0684], ["Co", "2a", 0, 0, 0], ["Pt", "2d", 0.5, 0, 0.5], ["Au", "4e", 0.2946, 0.1014, 0.7445]], "relaxed_in": "r²SCAN", "starting_structure": "a calculated one from the Alexandria database"}, "values": {"sites": {"La1": {"Vzz_1e21_V_per_m2": 10.2, "asymmetry": 0.72, "isotope": "139La", "quadrupole_coupling_size_MHz": 51.0, "highest_NQR_line_MHz": 10.3}, "La2": {"Vzz_1e21_V_per_m2": 2.04, "asymmetry": 0.21, "isotope": "139La", "quadrupole_coupling_size_MHz": 10.1, "highest_NQR_line_MHz": 2.16}, "La3": {"Vzz_1e21_V_per_m2": 4.66, "asymmetry": 0.77, "isotope": "139La", "quadrupole_coupling_size_MHz": 23.2, "highest_NQR_line_MHz": 4.66}, "Co": {"Vzz_1e21_V_per_m2": -9.55, "asymmetry": 0.32, "isotope": "59Co", "quadrupole_coupling_size_MHz": 97.0, "highest_NQR_line_MHz": 20.6}, "Pt": {"Vzz_1e21_V_per_m2": 9.36, "asymmetry": 0.86}, "Au": {"Vzz_1e21_V_per_m2": -12.3, "asymmetry": 0.94, "Vzz_axis": "at 88° to its shortest bond (to La)", "isotope": "197Au", "quadrupole_coupling_size_MHz": 162, "highest_NQR_line_MHz": 92.4}}}, "ground_state": {"method": "r²SCAN", "program": "dft", "energy_above_hull_meV_per_atom": 62, "magnetic_order": "none"}, "notes_on_the_results": {"notes": ["By Löwdin's projections in the DFT code, Au's d orbitals hold 9.57 electrons, and dxy + dx²−y² − (dxz + dyz)/2 − dz² is −0.01, with z along the axis of Vzz. These counts move charge from anions to cations, so they compare only between sites with like neighbours, and to about 0.03 electron. A positive imbalance makes Vzz more positive, but uneven p orbitals, which aren't counted, often outweigh it.", "The gradient at Pt is what is left of large parts that cancel.", "The gradient at Au is less sure than the known error says. Those of linear gold(I) were 11 to 38% too small, and those of square-planar gold(III) up to 1.9 mm/s off, most of all where the measured one is near zero.", "At La1, La2, La3, Co and Pt, a coarser mesh of k-points may change the gradient by up to a quarter, or by 0.04 × 10²¹ V/m² where it is small.", "Where the asymmetry is near 1, Vzz's sign and axis say little."]}, "run_times": {"this_property": ["r²SCAN single point with electric field gradients (20 atoms, 336 k-points): 2.8 min on 16 vCPUs (Intel Xeon).", "r²SCAN single point with electric field gradients on a coarser k-mesh as a check (20 atoms, 150 k-points): 4.2 min on 4 vCPUs (Intel Xeon).", "r²SCAN single point (20 atoms, 150 k-points): 84 s on 16 vCPUs (Intel Xeon).", "Together these used 84 vCPU-minutes."]}}